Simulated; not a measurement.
{"formula": "Rb2HgUCl6", "space_group": "P2_1/m", "property": "relaxed structure and formation energy", "method": {"name": "r²SCAN+rVV10", "program": "dft", "known_error": "On compounds of Pa to Cm in our tests, with or without rVV10, it missed over 50 measured formation enthalpies by 0.07 to 0.08 eV per atom and 147 volumes by 2.2% on average. Its competing phases and elements may have used any of our builds. Put on one zero, their energies agreed within 0.13 meV per atom in nine of ten, but about one magnetic run in fifty ended in another state."}, "notes": ["A learned potential took the relaxation's first steps, and DFT finished it. No distortion of lower symmetry was looked for, except any that an order of spins or orbitals brings, so the crystal may be unstable against one.", "The values with spin–orbit coupling rest on a further run, with no atom moved and the spins started along c. All the others leave it out. With Pa to Cm we haven't tested the coupling's effect on the formation energy against measurement, and it can differ much between functionals and between programs.", "The hull is built from a list of measured and predicted phases of these elements, in the same method. Most of those were relaxed by a learned potential and then loosely by DFT, which in a few left the potential's cell as it was.", "In our tests the cohesive energies of Th to Cm missed by up to 1 eV per atom.", "A label such as Rb1 counts that element's sites, in the structure's order.", "The formation energy is relative to bcc Rb, solid Hg, α-U and Cl₂ molecules.", "Our list of phases has no other structure of this formula, so none was compared.", "The moments on uranium are the spins alone, without the orbital moment, which opposes the spin and is usually as large or larger. The real moments on uranium, and their order, may be quite different, or they may vanish.", "Uranium has no stable isotope, so this crystal is radioactive.", "With spin–orbit coupling a gap in r²SCAN+rVV10 is usually too narrow, so it needn't be nearer the real one than the gap without.", "r²SCAN+rVV10 can choose the wrong magnetic order, or give one to a crystal that really has none."], "caution": "Some of these results are doubtful; see the notes after them.", "values": {"formation_energy_eV_per_atom": -2.008, "energy_above_hull_meV_per_atom": 78, "cohesive_energy_eV_per_atom": 3.64, "band_gap_eV": 1.06, "gap_is_direct": false, "least_direct_gap_eV": 1.11, "density_g_per_cm3": 4.03, "volume_Å3_per_atom": 33.86, "magnetic_order": "ferromagnetic", "kind_of_order_is_decided_in_this_method": false, "net_moment_μB_per_formula_unit": 2.0, "formation_energy_with_spin_orbit_eV_per_atom": -2.0, "band_gap_with_spin_orbit_eV": 0.89, "dimensions_of_bonding": 3, "is_polar": false, "nearest_neighbours_Å": {"U–Cl": 2.61, "Rb–Cl": 3.25, "Hg–Cl": 3.34}, "neighbours": {"Rb1": "9 Cl at 3.25 to 3.72 Å and 1 Hg at 3.49 Å", "Rb2": "9 Cl at 3.43 to 3.77 Å [2 more Cl at 4.48 Å]", "Hg": "6 Cl at 3.34 to 3.84 Å and 1 Rb at 3.49 Å", "U": "6 Cl (2 at 2.61, 3 at 2.62 and 1 at 2.63 Å) [UCl₆ octahedron, angles 85 to 93°]", "Cl1, Cl3 and Cl4": "1 U at 2.61 to 2.63 Å, 3 Rb at 3.25 to 3.77 Å and 1 Hg at 3.34 to 3.63 Å", "Cl2": "1 U at 2.62 Å, 3 Rb (1 at 3.43 and 2 at 3.71 Å) and 1 Hg at 3.84 Å"}, "lowest_mixture_of_other_formulas": [{"formula": "Rb2UCl6", "space_group": "P-3m1", "share_of_atoms": 0.9, "formation_energy_eV_per_atom": -2.318, "structure_is_by_analogy": true}, {"formula": "Hg", "share_of_atoms": 0.1}], "energy_above_that_mixture_meV_per_atom": 78}, "structure": {"cell": {"a": 8.632, "b": 7.17, "c": 11.346, "beta": 105.33}, "sites": [["Rb", "2e", 0.179, 0.25, 0.0743], ["Rb", "2e", 0.2604, 0.25, 0.5654], ["Hg", "2e", 0.5985, 0.25, 0.146], ["U", "2e", 0.8253, 0.25, 0.706], ["Cl", "2e", 0.7992, 0.25, 0.932], ["Cl", "2e", 0.8488, 0.25, 0.4803], ["Cl", "4f", 0.0549, 0.003, 0.7755], ["Cl", "4f", 0.3942, 0.0105, 0.3434]], "relaxed_in": "r²SCAN+rVV10", "before_relaxation": {"source": "a calculated one from the Alexandria database", "space_group": "Pmmn", "origin_choice": 2, "cell": {"a": 7.535, "b": 11.425, "c": 10.919}, "sites": [["Rb", "4e", 0.25, 0.0391, 0.1505], ["Hg", "2a", 0.25, 0.25, 0.6335], ["U", "2b", 0.25, 0.75, 0.8452], ["Cl", "4e", 0.25, 0.5189, 0.85], ["Cl", "4f", 0.009, 0.25, 0.3136], ["Cl", "4f", 0.5089, 0.25, 0.9801]]}}, "notes_on_the_results": {"notes": ["The crystal's relaxation began in space group Pmmn with 20 atoms in the primitive cell, and didn't keep that symmetry.", "Through its 6 Cl, Hg shares corners with 6 U. Through its 6 Cl, U shares corners with 6 Hg. That count leaves out Rb.", "A partly filled 5f shell has several states in r²SCAN, and a calculation can end in one that is up to 0.1 eV per atom above the lowest, with another gap and another ranking of the magnetic orders. An order of the 5f electrons can distort a crystal far more here than it really does: in our tests it strained a cubic one by 3.5%. In our tests against measurement, r²SCAN bound uranium's fluorides and chlorides too strongly, by 0.06 to 0.24 eV per atom, and most at its highest valences.", "The magnetic order is undecided, since the lowest states are too close to rank with confidence.", "The band gap is indirect, from the zone-boundary point k = (0.5, 0, −0.5) to the zone-boundary point k = (0.5, 0.5, −0.5). Both edges of the gap belong to the majority spin. The least direct gap within one spin lies at a point near k = (0.39, 0, −0.12). r²SCAN puts the filled 5f levels of uranium too high and the empty ones too low, so the real gap may be much wider than r²SCAN's, as it was by 1.5 to 2 eV in our tests of three dioxides. Here k is in the reciprocal axes of the conventional cell."]}, "run_times": {"relaxation_and_ground_state": ["The learned potential PET-OMat, first guess at the structure, which DFT may not use (20 atoms): 9 s on 4 vCPUs (AMD EPYC).", "r²SCAN+rVV10 single point, 4 runs (20 atoms, 12 k-points): from 19 s (light settings) to 39 s (spin-polarised) on 4 vCPUs (Intel Xeon), summing to 2.0 min.", "r²SCAN+rVV10 single point, 29 runs (spin-polarised): from 9 s (20 atoms, 16 k-points, light settings) to 1.9 min (40 atoms, 24 k-points, light settings) on 16 vCPUs (Intel Xeon), summing to 18 min.", "r²SCAN+rVV10 relaxation, 13 runs (spin-polarised): from 69 s (20 atoms, 12 k-points, 2 steps) to 14 min (20 atoms, 36 k-points, 17 steps) on 16 vCPUs (Intel Xeon), summing to 83 min.", "r²SCAN+rVV10 relaxation, unconverged (40 atoms, 8 k-points, spin-polarised, 30 steps): 61 min on 16 vCPUs (Intel Xeon).", "r²SCAN+rVV10 single point with band energies, 4 runs (20 atoms, spin-polarised): from 28 s (12 k-points, bands at 17 k-points) to 78 s (60 k-points, bands at 54 k-points) on 16 vCPUs (Intel Xeon), summing to 4.1 min.", "r²SCAN+rVV10+SOC single point with band energies, 2 runs (20 atoms, 12 k-points): 1.8 min (with a search for the band edges over many further k-points) and 2.0 min (bands at 17 k-points) on 16 vCPUs (Intel Xeon).", "Together these used 45 vCPU-hours."]}}